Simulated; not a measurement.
{"series": "Wet etching by H₂O₂, keeping its O–O bond, with 3 further water molecules: Ge–OGeH₃, with OH or Cl on the centre", "what_changes": "the number of Cl groups on the centre", "about": "These values are gathered from the members' own records, and the series may have further members that aren't given here. A pair of members is compared in the methods that have both. The methods disagree on it if two put it in opposite orders, each by more than any stated margin, and it's otherwise too close to tell if one is within that margin. Signs are counted likewise. A percentage is null where the mean size is within the margin. Agreement between methods doesn't show that they're right.", "quantities": [{"quantity": "the free-energy barrier at 25 °C, in kJ/mol, as the largest rise from the separate reactants, their complex or an intermediate", "methods_and_checks": ["Each cluster is a free molecule, whose name gives the bond that breaks after a dash, or as atoms 1 and 2 of its SMILES, and one step's rate isn't a film's etch rate. The functionals' values are def2-TZVPD single points by PySCF 2.15.1, in SMD water unless another continuum is named, on B3LYP-D4's structures, which a learned potential proposed, and with B3LYP-D4's vibrations. Any CCSD(T) is Psi4 1.11's DLPNO, with MP2's correction to the basis limit and ωB97M-V's solvation. The separate reactants are the cluster alone, and the etchant with its waters, each at 1 mol/L but for water, which is pure. Every method's barrier is along the path whose top is the lowest found by ωB97M-V, though it may start from a minimum beside that path, and every method's highest free energy is on that same path, which needn't be the lowest by the other methods. These calculations missed their check against measurements. ωB97M-V's barriers are 13 kJ/mol (17%) off on average for molecules in water, and order 49 of 53 clearly different pairs rightly, but its differences are about as far off as the measured ones are large. Against films' etch rates it's 27 kJ/mol (30%) off for Si, Ge and their compounds, and 44 (54%) too low for metals' oxides. It orders only 24 of 35 clear pairs of films rightly, and wrongly makes nitride faster than silica in dilute HF, and Ge slower than Si in H₂O₂."], "members": [{"member": "Ge(OH)₃–OGeH₃", "note": "Associative. Its record lists a doubt.", "ωB97M-V": 55.4, "PBE0-D3(BJ)": 53.5, "r²SCAN-D4": 41.5, "LC-ωPBE-D3(BJ)": 58.9, "ωB97M-V in C-PCM": 52.4}, {"member": "GeCl(OH)₂–OGeH₃", "note": "Associative. Its record lists a doubt.", "ωB97M-V": 48.8, "PBE0-D3(BJ)": 51.8, "r²SCAN-D4": 43.1, "LC-ωPBE-D3(BJ)": 55.7, "ωB97M-V in C-PCM": 45.4}, {"member": "GeCl₂(OH)–OGeH₃", "note": "Associative.", "ωB97M-V": 55.2, "PBE0-D3(BJ)": 56.5, "r²SCAN-D4": 48.7, "LC-ωPBE-D3(BJ)": 62.2, "ωB97M-V in C-PCM": 51.3}, {"member": "GeCl₃–OGeH₃", "note": "Associative.", "ωB97M-V": 60.0, "PBE0-D3(BJ)": 59.3, "r²SCAN-D4": 45.9, "LC-ωPBE-D3(BJ)": 66.5, "ωB97M-V in C-PCM": 60.5}], "agreement": {"margin": 4.0, "all methods": {"on_each_member's_sign": {"agree": 4, "disagree": 0}, "on_each_pair's_order": {"agree": 2, "disagree": 0, "too_close_to_tell": 4}}, "PBE0-D3(BJ) against ωB97M-V": {"on_each_member's_sign": {"agree": 4, "disagree": 0}, "on_each_pair's_order": {"agree": 3, "disagree": 0, "too_close_to_tell": 3}, "mean_difference": 0.425, "mean_absolute_difference_as_percent_of_the_mean_size": 3.1, "mean_absolute_difference_in_changes_between_members_as_percent_of_their_mean_size": 49.4}, "r²SCAN-D4 against ωB97M-V": {"on_each_member's_sign": {"agree": 4, "disagree": 0}, "on_each_pair's_order": {"agree": 2, "disagree": 0, "too_close_to_tell": 4}, "mean_difference": -10.0, "mean_absolute_difference_as_percent_of_the_mean_size": 18.3, "mean_absolute_difference_in_changes_between_members_as_percent_of_their_mean_size": 96.4}, "LC-ωPBE-D3(BJ) against ωB97M-V": {"on_each_member's_sign": {"agree": 4, "disagree": 0}, "on_each_pair's_order": {"agree": 4, "disagree": 0, "too_close_to_tell": 2}, "mean_difference": 5.98, "mean_absolute_difference_as_percent_of_the_mean_size": 10.9, "mean_absolute_difference_in_changes_between_members_as_percent_of_their_mean_size": 32.2}, "ωB97M-V in C-PCM against ωB97M-V": {"on_each_member's_sign": {"agree": 4, "disagree": 0}, "on_each_pair's_order": {"agree": 5, "disagree": 0, "too_close_to_tell": 1}, "mean_difference": -2.45, "mean_absolute_difference_as_percent_of_the_mean_size": 4.9, "mean_absolute_difference_in_changes_between_members_as_percent_of_their_mean_size": 40.2}}}, {"quantity": "the path's highest free energy above the separate reactants at 25 °C, in kJ/mol", "methods_and_checks": ["Each cluster is a free molecule, whose name gives the bond that breaks after a dash, or as atoms 1 and 2 of its SMILES, and one step's rate isn't a film's etch rate. The functionals' values are def2-TZVPD single points by PySCF 2.15.1, in SMD water unless another continuum is named, on B3LYP-D4's structures, which a learned potential proposed, and with B3LYP-D4's vibrations. Any CCSD(T) is Psi4 1.11's DLPNO, with MP2's correction to the basis limit and ωB97M-V's solvation. The separate reactants are the cluster alone, and the etchant with its waters, each at 1 mol/L but for water, which is pure. Every method's barrier is along the path whose top is the lowest found by ωB97M-V, though it may start from a minimum beside that path, and every method's highest free energy is on that same path, which needn't be the lowest by the other methods. These calculations missed their check against measurements. ωB97M-V's barriers are 13 kJ/mol (17%) off on average for molecules in water, and order 49 of 53 clearly different pairs rightly, but its differences are about as far off as the measured ones are large. Against films' etch rates it's 27 kJ/mol (30%) off for Si, Ge and their compounds, and 44 (54%) too low for metals' oxides. It orders only 24 of 35 clear pairs of films rightly, and wrongly makes nitride faster than silica in dilute HF, and Ge slower than Si in H₂O₂."], "members": [{"member": "Ge(OH)₃–OGeH₃", "ωB97M-V": 55.4, "PBE0-D3(BJ)": 53.5, "r²SCAN-D4": 41.5, "LC-ωPBE-D3(BJ)": 58.9, "ωB97M-V in C-PCM": 52.4}, {"member": "GeCl(OH)₂–OGeH₃", "ωB97M-V": 48.8, "PBE0-D3(BJ)": 51.8, "r²SCAN-D4": 43.1, "LC-ωPBE-D3(BJ)": 55.7, "ωB97M-V in C-PCM": 45.4}, {"member": "GeCl₂(OH)–OGeH₃", "ωB97M-V": 55.2, "PBE0-D3(BJ)": 56.5, "r²SCAN-D4": 48.7, "LC-ωPBE-D3(BJ)": 62.2, "ωB97M-V in C-PCM": 51.3}, {"member": "GeCl₃–OGeH₃", "ωB97M-V": 60.0, "PBE0-D3(BJ)": 59.3, "r²SCAN-D4": 45.9, "LC-ωPBE-D3(BJ)": 66.5, "ωB97M-V in C-PCM": 60.5}], "agreement": {"margin": 4.0, "all methods": {"on_each_member's_sign": {"agree": 4, "disagree": 0}, "on_each_pair's_order": {"agree": 2, "disagree": 0, "too_close_to_tell": 4}}, "PBE0-D3(BJ) against ωB97M-V": {"on_each_member's_sign": {"agree": 4, "disagree": 0}, "on_each_pair's_order": {"agree": 3, "disagree": 0, "too_close_to_tell": 3}, "mean_difference": 0.425, "mean_absolute_difference_as_percent_of_the_mean_size": 3.1, "mean_absolute_difference_in_changes_between_members_as_percent_of_their_mean_size": 49.4}, "r²SCAN-D4 against ωB97M-V": {"on_each_member's_sign": {"agree": 4, "disagree": 0}, "on_each_pair's_order": {"agree": 2, "disagree": 0, "too_close_to_tell": 4}, "mean_difference": -10.0, "mean_absolute_difference_as_percent_of_the_mean_size": 18.3, "mean_absolute_difference_in_changes_between_members_as_percent_of_their_mean_size": 96.4}, "LC-ωPBE-D3(BJ) against ωB97M-V": {"on_each_member's_sign": {"agree": 4, "disagree": 0}, "on_each_pair's_order": {"agree": 4, "disagree": 0, "too_close_to_tell": 2}, "mean_difference": 5.98, "mean_absolute_difference_as_percent_of_the_mean_size": 10.9, "mean_absolute_difference_in_changes_between_members_as_percent_of_their_mean_size": 32.2}, "ωB97M-V in C-PCM against ωB97M-V": {"on_each_member's_sign": {"agree": 4, "disagree": 0}, "on_each_pair's_order": {"agree": 5, "disagree": 0, "too_close_to_tell": 1}, "mean_difference": -2.45, "mean_absolute_difference_as_percent_of_the_mean_size": 4.9, "mean_absolute_difference_in_changes_between_members_as_percent_of_their_mean_size": 40.2}}}, {"quantity": "the free energy of the whole reaction with the neutral reagent, between separate molecules with no explicit water at 25 °C, in kJ/mol", "methods_and_checks": ["Each cluster is a free molecule, whose name gives the bond that breaks after a dash, or as atoms 1 and 2 of its SMILES, and one step's rate isn't a film's etch rate. The functionals' values are def2-TZVPD single points by PySCF 2.15.1, in SMD water unless another continuum is named, on B3LYP-D4's structures, which a learned potential proposed, and with B3LYP-D4's vibrations. Any CCSD(T) is Psi4 1.11's DLPNO, with MP2's correction to the basis limit and ωB97M-V's solvation. The separate reactants are the cluster alone, and the etchant with its waters, each at 1 mol/L but for water, which is pure.", "Against eight measured equilibria, ωB97M-V's net reactions are 28 kJ/mol (109%) too favourable for the four in which HF replaces a borate's OH, and 6 (47%) off on average for the rest."], "members": [{"member": "Ge(OH)₃–OGeH₃", "ωB97M-V": 20.0, "PBE0-D3(BJ)": 20.2, "r²SCAN-D4": 16.0, "LC-ωPBE-D3(BJ)": 23.1, "CCSD(T)": 20.0, "ωB97M-V in C-PCM": 20.9}, {"member": "GeCl(OH)₂–OGeH₃", "ωB97M-V": 22.4, "PBE0-D3(BJ)": 22.6, "r²SCAN-D4": 17.6, "LC-ωPBE-D3(BJ)": 25.8, "CCSD(T)": 22.9, "ωB97M-V in C-PCM": 22.8}, {"member": "GeCl₂(OH)–OGeH₃", "ωB97M-V": 25.5, "PBE0-D3(BJ)": 26.4, "r²SCAN-D4": 20.7, "LC-ωPBE-D3(BJ)": 29.2, "CCSD(T)": 25.3, "ωB97M-V in C-PCM": 24.9}, {"member": "GeCl₃–OGeH₃", "ωB97M-V": 31.3, "PBE0-D3(BJ)": 31.4, "r²SCAN-D4": 25.1, "LC-ωPBE-D3(BJ)": 35.3, "CCSD(T)": 31.8, "ωB97M-V in C-PCM": 28.5}], "agreement": {"margin": 4.0, "all methods": {"on_each_member's_sign": {"agree": 4, "disagree": 0}, "on_each_pair's_order": {"agree": 2, "disagree": 0, "too_close_to_tell": 4}}, "PBE0-D3(BJ) against ωB97M-V": {"on_each_member's_sign": {"agree": 4, "disagree": 0}, "on_each_pair's_order": {"agree": 4, "disagree": 0, "too_close_to_tell": 2}, "mean_difference": 0.35, "mean_absolute_difference_as_percent_of_the_mean_size": 1.4, "mean_absolute_difference_in_changes_between_members_as_percent_of_their_mean_size": 6.5}, "r²SCAN-D4 against ωB97M-V": {"on_each_member's_sign": {"agree": 4, "disagree": 0}, "on_each_pair's_order": {"agree": 4, "disagree": 0, "too_close_to_tell": 2}, "mean_difference": -4.95, "mean_absolute_difference_as_percent_of_the_mean_size": 20.0, "mean_absolute_difference_in_changes_between_members_as_percent_of_their_mean_size": 17.8}, "LC-ωPBE-D3(BJ) against ωB97M-V": {"on_each_member's_sign": {"agree": 4, "disagree": 0}, "on_each_pair's_order": {"agree": 4, "disagree": 0, "too_close_to_tell": 2}, "mean_difference": 3.55, "mean_absolute_difference_as_percent_of_the_mean_size": 14.3, "mean_absolute_difference_in_changes_between_members_as_percent_of_their_mean_size": 8.1}, "CCSD(T) against ωB97M-V": {"on_each_member's_sign": {"agree": 4, "disagree": 0}, "on_each_pair's_order": {"agree": 4, "disagree": 0, "too_close_to_tell": 2}, "mean_difference": 0.2, "mean_absolute_difference_as_percent_of_the_mean_size": 1.2, "mean_absolute_difference_in_changes_between_members_as_percent_of_their_mean_size": 7.0}, "ωB97M-V in C-PCM against ωB97M-V": {"on_each_member's_sign": {"agree": 4, "disagree": 0}, "on_each_pair's_order": {"agree": 2, "disagree": 0, "too_close_to_tell": 4}, "mean_difference": -0.525, "mean_absolute_difference_as_percent_of_the_mean_size": 4.7, "mean_absolute_difference_in_changes_between_members_as_percent_of_their_mean_size": 32.7}}}]}